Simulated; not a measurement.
{"formula": "Mg2Cu6P5", "space_group": "I4/mmm", "property": "electric field gradients and quadrupole couplings", "method": {"name": "r²SCAN", "program": "dft", "known_error": "In our tests on 74 crystals, 83 quadrupole couplings of various elements lay typically 10% from the measured ones, and within 25% four times in five, though small ones can be far off."}, "notes": ["The gradients are for atoms at rest. Vzz is the tensor's principal value of largest size. A coupling is the size of eQVzz/h, for the isotope's tabulated quadrupole moment Q (Stone, IAEA, INDC(NDS)-0833, 2021). A site's number counts its element's sites in the structure's order."], "caution": "Some of these results are doubtful; see the notes after them.", "structure": {"cell": {"a": 3.886, "c": 24.637}, "sites": [["Mg", "4e", 0, 0, 0.1477], ["Cu", "4d", 0, 0.5, 0.25], ["Cu", "8g", 0, 0.5, 0.0573], ["P", "2a", 0, 0, 0], ["P", "4e", 0, 0, 0.3024], ["P", "4e", 0, 0, 0.3919]], "relaxed_in": "r²SCAN", "starting_structure": "a guess, made by putting other elements into another crystal's structure, and relaxing or resizing it with learned potentials"}, "values": {"sites": {"Mg": {"Vzz_1e21_V_per_m2": -0.21, "asymmetry": 0.0, "isotope": "25Mg", "quadrupole_coupling_size_MHz": 1.0, "highest_NQR_line_MHz": 0.301}, "Cu1": {"Vzz_1e21_V_per_m2": -0.6, "asymmetry": 0.0, "Vzz_axis": "along c", "isotope": "63Cu", "quadrupole_coupling_size_MHz": 3.21, "highest_NQR_line_MHz": 1.61}, "Cu2": {"Vzz_1e21_V_per_m2": 1.46, "asymmetry": 0.86, "Vzz_axis": "at right angles to c", "isotope": "63Cu", "quadrupole_coupling_size_MHz": 7.75, "highest_NQR_line_MHz": 4.33}, "P1": {"Vzz_1e21_V_per_m2": -0.72, "asymmetry": 0.0}, "P2": {"Vzz_1e21_V_per_m2": 6.28, "asymmetry": 0.0}, "P3": {"Vzz_1e21_V_per_m2": 6.32, "asymmetry": 0.0}}}, "ground_state": {"method": "r²SCAN", "program": "dft", "energy_above_hull_meV_per_atom": 106, "magnetic_order": "none"}, "notes_on_the_results": {"notes": ["At Cu1, a coarser mesh of k-points changes the gradient by 12%.", "At Cu2, a coarser mesh of k-points changes the gradient by 6%.", "By Löwdin's projections, Cu1's d orbitals hold 9.74 electrons, and dxy + dx²−y² − (dxz + dyz)/2 − dz² is 0.00, with z along the axis of Vzz; Cu2's d orbitals hold 9.75 electrons, and dxy + dx²−y² − (dxz + dyz)/2 − dz² is +0.02, with z along the axis of Vzz. These counts move charge from anions to cations, so they compare only between sites with like neighbours, and to about 0.03 electron. A positive imbalance makes Vzz more positive, but uneven p orbitals, which aren't counted, often outweigh it.", "At Mg, P1, P2 and P3, a coarser mesh of k-points may change the gradient by up to a quarter, or by 0.04 × 10²¹ V/m² where it is small.", "Where the asymmetry is near 1, Vzz's sign and axis say little."]}, "run_times": {"this_property": ["r²SCAN single point with electric field gradients (13 atoms, 1,024 k-points): 9 s on 16 vCPUs (AMD EPYC).", "r²SCAN single point with electric field gradients (13 atoms, 484 k-points): 40 s on 4 vCPUs (Intel Xeon).", "r²SCAN single point (13 atoms, 484 k-points): 36 s on 4 vCPUs (Intel Xeon).", "Together these used 7.5 vCPU-minutes."]}}